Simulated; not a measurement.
{"formula": "PrNd4N5", "space_group": "I4", "property": "refractive index and optical absorption", "method": {"name": "r²SCAN by independent particles, moved to HSE06's gap, without excitons, local fields, phonons or spin–orbit coupling", "program": "our DFT code", "known_error": "We have no test with 4f electrons held in the core, and in our tests on 54 other crystals with direct gaps over 1.2 eV, it missed the refractive index measured below the gap by 3% on average."}, "notes": ["The onsets share the error of HSE06's gap. In our tests on six semiconductors with 4f electrons in the core, HSE06's gap was narrower than the measured one, mostly an edge of absorption, by 0.35 eV on average and by up to 0.6.", "Coordinates of k are in the reciprocal axes of the conventional cell.", "The remaining notes are on the crystal's structure and ground state.", "Pr and Nd are calculated as trivalent, with their 4f electrons held in the core, so those moments and levels are left out. Their PAW files are pslibrary's, regenerated with an added f projector that was set by agreement with VASP."], "caution": "Some of these results are doubtful; see the notes after them.", "values": {"refractive_index_at_long_wavelengths": 3.43, "electronic_permittivity": 11.8, "refractive_index_at_589_nm": 2.88, "refractive_index_at_589_nm_by_polarisation": {"across c": 2.81, "along c": 3.01}, "birefringence_at_long_wavelengths": 0.453, "birefringence_at_589_nm": 0.193, "abbe_number": null, "onset_of_direct_absorption_at_1_per_μm_eV": 0.71, "onset_above_band_gap_eV": 0.07, "onset_of_direct_absorption_at_10_per_μm_eV": 1.22, "direct_absorption_at_589_nm_per_μm": 26, "efficiency_of_an_ideal_solar_cell_0.5_μm_thick_by_direct_absorption_percent": 20.2}, "structure": {"cell": {"a": 8.153, "c": 5.195}, "sites": [["Pr", "2a", 0, 0, 0], ["Nd", "8c", 0.0998, 0.3004, 0.4993], ["N", "2a", 0, 0, 0.5153], ["N", "8c", 0.1006, 0.3017, 0.0184]], "relaxed_in": "r²SCAN", "starting_structure": "a calculated one from the Alexandria database"}, "ground_state": {"method": "r²SCAN", "program": "our DFT code", "energy_above_hull_meV_per_atom": 0, "magnetic_order_without_4f_moments": "none"}, "notes_on_the_results": {"notes": ["Every transition is moved up by 0.49 eV, which makes the least direct gap 0.71 eV, as in HSE06. The band gap in HSE06 is 0.64 eV, and without phonons nothing is absorbed between the two.", "The transition across r²SCAN's least direct gap, at the zone-boundary point k = (1, 0, 0), is allowed: its Kane energy 2|p|²/m is 2.39 eV, as a mean over polarisations (3.6 across c and 0.00 along c). That is summed over the 2 transitions within about 0.03 eV of the lowest.", "Some polarisation reaches 1 per μm at 0.71 eV, and at 1.19 eV all of them do, a spread of 0.48 eV. By axis, it is first reached at 0.71 eV across c and 1.19 eV along c.", "Up to 8 eV, the mean ε₂, smoothed by 0.1 eV, has peaks of 8.0 at 1.7 eV and 8.7 at 7.4 eV.", "Light of 589 nm lies above the direct gap, so the index there is the real part of a complex one, which we haven't tested and which can change fast with the wavelength. The mean index doesn't rise from 656 nm to 486, where it is 3.06 and 2.67, so it has no Abbe number.", "Sunlight (AM1.5G) offers 61.1 mA/cm² above the band gap of 0.64 eV, of which a film 500 nm thick on a mirror, with no reflection at its front, absorbs 60.0 by direct transitions. With only the radiative loss of a perfect absorber with that gap, a film's efficiency would be 20.2%. That is as uncertain as the absorption near the edge.", "The shift exceeds the gap that it corrects, so the strength of the absorption near the edge is uncertain. The 4f electrons of Pr and Nd are held in the core, so every transition from or to them is missing, and the real crystal can absorb light below these onsets.", "The remaining notes are on the crystal's structure and ground state.", "In r²SCAN, a gap as narrow as this crystal's is often half the real one, or less."]}, "run_times": {"this_property": ["Our DFT code, HSE06 single point with band energies, 2 runs (10 atoms, 6×6×6 k-mesh): 2.8 min (bands at 3 k-points) and 5.4 min (bands at 5 k-points) on 16 vCPUs (AMD EPYC).", "Our DFT code, r²SCAN single point with independent-particle optics, 2 runs (10 atoms, 180 k-points): 13 s (1 k-point for the optics, 38 empty bands) and 11 min (61 empty bands, k·p interpolation between the k-points) on 4 vCPUs (AMD EPYC).", "Together these used 2.9 vCPU-hours."]}}